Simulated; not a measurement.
{"formula": "LaCo2Ru", "space_group": "R3m", "property": "Mössbauer parameters", "of": {"nucleus": "99Ru"}, "method": {"name": "r²SCAN", "program": "dft", "known_error": "In our tests its isomer shifts missed 11 measured ones by 0.06 mm/s on average, of a range of 1.9."}, "notes": ["The parameters are for atoms at rest. Velocities are for the γ ray of 89.4 keV. The coupling is eQVzz, for the excited level's tabulated quadrupole moment Q of +231 mb (Stone, IAEA, INDC(NDS)-0833, 2021).", "The hyperfine field rests on the calculated magnetic order, leaves out its orbital and dipolar parts, which can be as large, and isn't given as a value. In our tests on two oxides, with parallel spins, it was 0.9 and 2.9 times the measured one.", "The isomer shift is against Ru metal, from the density at the nucleus by a straight line that is fitted to the measured shifts of 11 sites. Four of those are complex ions, which we calculated in salts of our own choice. We haven't compared this nucleus's calculated couplings with measured ones.", "The gradients are those of the magnetic state, whose order, uneven filling of the orbitals or slight distortion can give a site a gradient or an asymmetry that the structure's symmetry forbids.", "The remaining notes are on the crystal's structure and ground state.", "r²SCAN puts the magnetic metals Cr, Fe and Co too low in energy beside many of their compounds, so one that has been made can seem unstable, most of all where that element is among its competing phases.", "r²SCAN can give a metal moments that are too large, or that the real one lacks, and can choose the wrong order."], "caution": "The crystal's structure or ground state is in some doubt; see the notes after the results.", "values": {"sites": {"Ru": {"isomer_shift_mm_per_s": 0.17, "quadrupole_coupling_mm_per_s": 0.67, "Vzz_1e21_V_per_m2": 8.68, "asymmetry": 0, "Vzz_axis": "along c", "contact_hyperfine_field_T": null}}}, "structure": {"cell": {"a": 4.194, "c": 15.211}, "sites": [["La", "3a", 0, 0, 0], ["Co", "3a", 0, 0, 0.1854], ["Co", "3a", 0, 0, 0.5012], ["Ru", "3a", 0, 0, 0.8104]], "relaxed_in": "r²SCAN", "starting_structure": "a calculated one from the Alexandria database"}, "ground_state": {"method": "r²SCAN", "program": "dft", "energy_above_hull_meV_per_atom": 103, "magnetic_order": "antiferromagnetic"}, "notes_on_the_results": {"notes": ["At Ru the calculation gives a contact hyperfine field of size 46.3 T.", "By Löwdin's projections, Ru's d orbitals hold 7.50 electrons, and dxy + dx²−y² − (dxz + dyz)/2 − dz² is −0.21, with z along the axis of Vzz. These counts move charge from anions to cations, so they compare only between sites with like neighbours, and to about 0.03 electron. A positive imbalance makes Vzz more positive, but uneven p orbitals, which aren't counted, often outweigh it.", "The remaining notes are on the crystal's structure and ground state.", "The ground state leaves out spin–orbit coupling, which is strong on Ru, and can change or remove the moments, and with them the order and any gap."]}, "run_times": {"this_property": ["r²SCAN single point with electric field gradients, 2 runs (8 atoms, spin-polarised): 23 s (1,350 k-points) and 1.9 min (3,267 k-points) on 16 vCPUs.", "r²SCAN single point (8 atoms, 1,728 k-points, spin-polarised): 71 s on 16 vCPUs (Intel Xeon).", "Together these used 55 vCPU-minutes."]}}